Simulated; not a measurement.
{"formula": "C9H17B9FeO2", "space_group": "P-1", "property": "Mössbauer parameters", "of": {"nucleus": "57Fe"}, "method": {"name": "r²SCAN+rVV10", "program": "dft", "known_error": "In our tests its isomer shifts missed 37 measured ones by 0.07 mm/s on average, and its splittings were typically a quarter off, but far more in FeSi, FeP and FeSe and where d orbitals are nearly degenerate."}, "notes": ["The parameters are for atoms at rest. Velocities are for the γ ray of 14.41 keV. The splitting has the sign of eQVzz, for the excited level's tabulated quadrupole moment Q of +160 mb (Stone, IAEA, INDC(NDS)-0833, 2021).", "The isomer shift is against α-iron, at room temperature, from the density at the nucleus by a straight line that is fitted to the measured shifts of 37 sites.", "The remaining notes are on the crystal's structure and ground state.", "In a crystal of molecules, the gap in r²SCAN+rVV10 was typically 35 to 45% narrower than by G₀W₀ in our tests."], "structure": {"cell": {"a": 6.743, "b": 9.726, "c": 11.378, "alpha": 85.68, "beta": 77.86, "gamma": 73.46}, "sites": [["Fe", "2i", 0.1372, 0.1741, 0.2512], ["H", "2i", 0.0102, 0.4659, 0.1788], ["H", "2i", 0.1231, 0.6048, 0.5915], ["H", "2i", 0.0951, 0.8389, 0.1793], ["H", "2i", 0.1563, 0.3237, 0.6744], ["H", "2i", 0.1784, 0.3645, 0.9335], ["H", "2i", 0.1806, 0.6228, 0.3108], ["H", "2i", 0.2095, 0.2066, 0.4851], ["H", "2i", 0.2611, 0.0605, 0.8397], ["H", "2i", 0.3149, 0.0579, 0.1644], ["H", "2i", 0.3258, 0.8414, 0.4025], ["H", "2i", 0.4204, 0.3222, 0.1121], ["H", "2i", 0.3886, 0.5357, 0.7282], ["H", "2i", 0.3702, 0.5941, 0.0755], ["H", "2i", 0.4304, 0.6435, 0.4804], ["H", "2i", 0.4669, 0.0536, 0.5866], ["H", "2i", 0.4433, 0.8799, 0.0026], ["H", "2i", 0.462, 0.8406, 0.6986], ["B", "2i", 0.3199, 0.2849, 0.7076], ["B", "2i", 0.3309, 0.3095, 0.8609], ["B", "2i", 0.3467, 0.941, 0.2287], ["B", "2i", 0.3783, 0.1337, 0.8076], ["B", "2i", 0.4189, 0.6627, 0.1407], ["B", "2i", 0.4355, 0.7025, 0.3844], ["B", "2i", 0.4431, 0.4094, 0.7445], ["B", "2i", 0.4602, 0.8326, 0.1003], ["B", "2i", 0.4903, 0.8773, 0.3457], ["C", "2i", -0.0061, 0.189, 0.1365], ["C", "2i", 0.0115, 0.9272, 0.6564], ["C", "2i", 0.035, 0.3562, 0.3568], ["C", "2i", 0.106, 0.394, 0.2352], ["C", "2i", 0.2105, 0.2574, 0.3974], ["C", "2i", 0.2464, 0.8155, 0.2063], ["C", "2i", 0.2984, 0.6812, 0.2875], ["C", "2i", 0.3224, 0.3178, 0.1995], ["C", "2i", 0.3855, 0.2342, 0.3004], ["O", "2i", 0.1046, 0.7995, 0.936], ["O", "2i", 0.1138, 0.991, 0.5958]], "relaxed_in": "r²SCAN+rVV10", "starting_structure": "a measured one from the Crystallography Open Database"}, "values": {"sites": {"Fe": {"isomer_shift_mm_per_s": -0.03, "quadrupole_splitting_mm_per_s": 1.63, "Vzz_1e21_V_per_m2": 9.59, "asymmetry": 0.34, "Vzz_axis": "at 58° to its shortest bond (to H)"}}}, "ground_state": {"method": "r²SCAN+rVV10", "program": "dft", "energy_above_hull_meV_per_atom": 280, "magnetic_order": "none"}, "notes_on_the_results": {"notes": ["By Löwdin's projections, Fe's d orbitals hold 6.85 electrons, and dxy + dx²−y² − (dxz + dyz)/2 − dz² is +0.34, with z along the axis of Vzz. These counts move charge from anions to cations, so they compare only between sites with like neighbours, and to about 0.03 electron. A positive imbalance makes Vzz more positive, but uneven p orbitals, which aren't counted, often outweigh it.", "The remaining notes are on the crystal's structure and ground state.", "Its volume ends 8% smaller than in the measured structure from which it began. The calculation leaves out thermal and zero-point expansion."]}, "run_times": {"this_property": ["r²SCAN+rVV10 single point with electric field gradients (76 atoms, 72 k-points): 69 s on 16 vCPUs (Intel Xeon).", "r²SCAN+rVV10 single point (76 atoms, 72 k-points): 1.7 min on 16 vCPUs (Intel Xeon).", "Together these used 46 vCPU-minutes."]}}